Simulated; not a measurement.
{"formula": "BAs", "space_group": "F-43m", "property": "a dopant's or impurity's charge states, levels and formation energy", "of": {"defect": "Ge on B's site"}, "series": ["Guests on B's site in BAs (F-43m)", "Ge on B's site in different crystals"], "results": {"r²SCAN": {"method": {"name": "r²SCAN supercell at one k-point, searched from several starting structures in PBEsol, corrected for its size, and set against HSE06's band edges, with the energies of the states that are stable or nearly so from a larger supercell of 128 atoms at four k-points", "program": "VASP 6.6.1 for the supercells and the alignment of the band edges, and our DFT code for the host's permittivities, gap in HSE06 and competing phases, with our own scripts for the search, the relaxations and the size correction", "known_error": "As it's run here, 16 levels of single donors were 0.12 eV from measured ones on average, or 39% of their mean depth. It gave no value for 4 more, which may be the harder ones. The tests of the method as it's run here weren't blind: the calculation, and our rules for which values count, were refined after results on those cases had been seen, though nothing was fitted to them. With earlier builds and no larger supercell, a blind test missed our pass mark on 20 donors, whose depths were 0.15 eV from measured ones on average (75% of the mean depth). Formation energies were checked only for 8 interstitial 3d metals in Si, and were 0.43 eV (16%) from measured ones on average, and mostly too low.", "formation_energies": "They are VASP's, all lowered by 0.04 eV, which is our DFT code's difference from it on single points at a charge of +1, each with its own elements. That is because VASP's PAW files here are lighter."}, "values": {"host_band_gap_in_HSE06_eV": 1.83, "stable_charges": [1, 0], "further_charges_may_be_stable": true, "transition_levels": [{"charges": "+1/0", "rests_on": "a hydrogen-like model with r²SCAN's band mass", "above_valence_band_eV": 1.78, "below_conduction_band_eV": 0.05, "kind": "shallow donor"}], "formation_energy_with_fermi_level_at_valence_band_top_eV": {"+1": 1.16, "0": 2.94}, "formation_energy_with_fermi_level_in_mid_gap_eV": 2.07, "growth_for_these_energies": {"favours_the_defect": "most", "chemical_potentials_from_elements_at_0_K_eV": {"Ge": -0.18, "B": -0.24}, "in_equilibrium_with": ["the phases into which the crystal would decompose, in its place", "elemental As", "solid GeAs₂ from the Materials Project", "solid B₆As from the Materials Project"]}}, "bader_charges": {"method": "Bader's partition of r²SCAN's density in our DFT code, on VASP's structures and spins, in units of e. They are usually much smaller than formal charges.", "by_the_cell's_charge": {"+1": {"guest": 0.49, "atom_that_it_replaces": 0.21, "nearest_neighbours": [{"element": "As", "count": 4, "mean_charge": -0.32, "in_the_perfect_crystal": -0.21}]}}}, "second_code": {"method": "Our DFT code repeated the stable states in r²SCAN as single points on VASP's structures and spins, with its own PAW files and its own energies of the elements. It then searched each for a lower electronic state, with the spin free and the atoms held. The structures, the band edges, any change in a larger supercell and any hydrogen-like estimate are taken from the first calculation, so those aren't checked.", "formation_energy_from_the_elements_in_mid_gap": {"VASP_eV": 2.17, "dft_eV": 2.13, "difference_as_percent": -2.0}, "search_by_charge": {"+1": "It found no state more than 0.05 eV lower."}}}, "HSE06": {"method": {"name": "HSE06 supercell at one k-point, with the atoms relaxed from where r²SCAN left them after a search in PBEsol, and corrected for its size, with r²SCAN's changes of energy in a larger supercell of 128 atoms at four k-points", "program": "Our DFT code, after the semilocal runs in VASP 6.6.1, with our own scripts for the search, the relaxations and the size correction", "known_error": "As it's run here, 19 levels of single donors were 0.10 eV from measured ones on average, or 32% of their mean depth. It gave no value for 1 more, which may be the harder ones. The tests of the method as it's run here weren't blind: the calculation, and our rules for which values count, were refined after results on those cases had been seen, though nothing was fitted to them. With an earlier build of VASP, no larger supercell and the atoms held, a blind test missed our pass mark on 20 donors, whose depths were 0.13 eV from measured ones on average (59% of the mean depth)."}, "values": {"host_band_gap_eV": 1.83, "stable_charges": [1, 0], "further_charges_may_be_stable": true, "transition_levels": [{"charges": "+1/0", "rests_on": "a hydrogen-like model with r²SCAN's band mass", "above_valence_band_eV": 1.78, "below_conduction_band_eV": 0.05, "kind": "shallow donor"}]}}, "DD-RSH-CAM": {"method": {"name": "DD-RSH-CAM supercell at one k-point, with the atoms relaxed from where r²SCAN left them after a search in PBEsol, and corrected for its size, with r²SCAN's changes of energy in a larger supercell of 128 atoms at four k-points", "program": "Our DFT code, after the semilocal runs in VASP 6.6.1, with our own scripts for the search, the relaxations and the size correction", "known_error": "As it's run here, 20 levels of single donors were 0.15 eV from measured ones on average, or 50% of their mean depth, and mostly too deep. The tests of the method as it's run here weren't blind: the calculation, and our rules for which values count, were refined after results on those cases had been seen, though nothing was fitted to them. With an earlier build of VASP, no larger supercell and the atoms held, a blind test missed our pass mark on 17 donors, whose depths were 0.19 eV from measured ones on average (79% of the mean depth)."}, "values": {"stable_charges": null, "transition_levels": null}}}, "agreement": "The functionals r²SCAN and HSE06 agree that this defect can turn positive (a donor level), and that it is stable at a charge of +1 and 0. A level counts here however deep it is, and needn't dope the crystal. Further charges may be stable in each. The defect has no settled list of charges in DD-RSH-CAM. The one level that can be compared is (+1/0): r²SCAN and HSE06 make it shallow by the same hydrogen-like model, and differ by under 1% of the gap. Levels that aren't settled in DD-RSH-CAM are left out of this comparison, and may differ more. These results aren't independent: the hybrids start from r²SCAN's structures and spins, or from each other's, and try no other charge, and r²SCAN takes HSE06's band edges.", "formation_energy_from_the_elements_in_mid_gap": {"about": "The guest comes from its element at 0 K, and any atom that it replaces returns to its own, so no compound limits their chemical potentials. The Fermi level is in the middle of HSE06's gap, and each method has its own lowest charge there. The elements have r²SCAN's structures and magnetic orders in each method, but for weak moments and moves worth under 0.05 eV, and any change that r²SCAN found in a larger supercell is added in each. Unless it's noted otherwise, the r²SCAN and rev-vdW-DF2 values are VASP's, shifted by our DFT code's difference from it on single points in r²SCAN. The HSE06 value comes from the same code and supercells as its levels, with no dispersion forces. The rev-vdW-DF2 value comes from single points in VASP on r²SCAN's structures and spins, at each charge within 0.5 eV of the lowest in r²SCAN. HSE06's and rev-vdW-DF2's formation energies haven't been checked against measurements.", "r²SCAN": {"program": "VASP, shifted towards our DFT code", "charge": 1, "energy_eV": 2.13}, "HSE06": {"program": "our DFT code", "charge": 1, "energy_eV": 2.06, "by_charge_with_fermi_level_at_valence_band_top_eV": {"+1": 1.15}}, "rev-vdW-DF2": {"program": "VASP, shifted towards our DFT code", "charge": 1, "energy_eV": 2.25}, "agreement": {"on_the_sign": "they agree", "spread_eV": 0.19, "spread_as_percent_of_the_mean_size": 9}}, "explaining_quantities": {"about": "These are for the first supercell, and the charges that came out stable, except those whose energy is only an estimate. Each functional relaxes from the last one's structure, and stops once it's predicted to gain under 8 meV more (16 in r²SCAN, after its first step), so distances may be a few hundredths of an Å off its own minimum, or still the last one's. One k-point can split bonds that should be equal, by as much as 6% for a soft centre in a narrow gap, and so a splitting of that size doesn't show a real distortion. A guest's move off its site may be false too. Orbitals are Kohn–Sham ones at the supercell's one k-point, which misses the band edges, and count from that functional's own valence-band top with no correction for the cell's charge, so they aren't transition levels. The nearest atoms needn't all be bonded.", "host_band_edges_on_r²SCAN's_structure_with_the_mean_potentials_aligned": {"r²SCAN": {"valence_band_top_eV": 0.0, "conduction_band_bottom_eV": 1.37}, "HSE06": {"valence_band_top_eV": -0.3, "conduction_band_bottom_eV": 1.52}}, "host_static_permittivity_in_r²SCAN_principal_values": [9.4, 9.4, 9.4], "r²SCAN": {"moments_and_shares": "within VASP's atomic spheres", "nearest_atoms_of_the_replaced_atom_Å": {"As": [2.07, 2.07, 2.08, 2.08]}, "by_charge": {"+1": {"nearest_atoms_Å": {"As": [2.3, 2.3, 2.3, 2.3]}, "guest_off_its_site_Å": 0.03, "largest_move_of_a_host_atom_Å": 0.24, "the_cell's_moment_μB": 0, "highest_filled_orbital": {"eV": -0.35, "percent_on_the_guest": 2}, "lowest_empty_orbital": {"eV": 1.74, "percent_on_the_guest": 9}}}}, "HSE06": {"moments_and_shares": "Hirshfeld's and Voronoi's, in our DFT code", "nearest_atoms_of_the_replaced_atom_Å": {"As": [2.07, 2.07, 2.08, 2.08]}, "by_charge": {"+1": {"no_atom_moved_in_this_functional": true, "nearest_atoms_Å": {"As": [2.3, 2.3, 2.3, 2.3]}, "guest_off_its_site_Å": 0.03, "largest_move_of_a_host_atom_Å": 0.24, "the_cell's_moment_μB": 0, "highest_filled_orbital": {"eV": -0.42, "percent_on_the_guest": 2}, "lowest_empty_orbital": {"eV": 2.23, "percent_on_the_guest": 5}}}}, "DD-RSH-CAM": {"moments_and_shares": "Hirshfeld's and Voronoi's, in our DFT code", "nearest_atoms_of_the_replaced_atom_Å": {"As": [2.07, 2.07, 2.08, 2.08]}, "by_charge": {"+1": {"is_settled": false, "no_atom_moved_in_this_functional": true, "nearest_atoms_Å": {"As": [2.3, 2.3, 2.3, 2.3]}, "guest_off_its_site_Å": 0.03, "largest_move_of_a_host_atom_Å": 0.24, "the_cell's_moment_μB": 0, "highest_filled_orbital": {"eV": -0.41, "percent_on_the_guest": 2}, "lowest_empty_orbital": {"eV": 2.19, "percent_on_the_guest": 5}}, "0": {"is_settled": false, "nearest_atoms_Å": {"As": [2.31, 2.31, 2.32, 2.32]}, "guest_off_its_site_Å": 0.01, "largest_move_of_a_host_atom_Å": 0.25, "the_cell's_moment_μB": 1, "moment_on_the_guest_μB": 0.05, "highest_filled_orbital": {"eV": 1.67, "percent_on_the_guest": 5}, "lowest_empty_orbital": {"eV": 2.21, "percent_on_the_guest": 4}}}}}, "structure": {"host": {"relaxed_in": "r²SCAN", "relaxed_by": "our DFT code", "cell": {"a": 4.784}, "sites": [["B", "4a", 0, 0, 0], ["As", "4c", 0.25, 0.25, 0.25]], "starting_structure": "a measured one from the Crystallography Open Database"}, "defect_in_r²SCAN": {"supercell_vectors_Å": [[-7.177, 0.0, 7.177], [0.0, 7.177, 7.177], [-7.177, 7.177, 0.0]], "the_16_nearest_atoms_from_the_guest_by_charge_Å": {"+1": [["As", 1.31, 1.32, 1.35], ["As", -1.31, -1.32, 1.35], ["As", 1.34, -1.34, -1.31], ["As", -1.34, 1.34, -1.31], ["B", -0.01, -2.42, -2.39], ["B", 0.01, 2.42, -2.39], ["B", -2.42, 0.0, -2.39], ["B", 2.42, 0.0, -2.39], ["B", 2.42, 2.42, 0.03], ["B", -2.42, -2.42, 0.03], ["B", 2.42, -2.42, 0.05], ["B", -2.42, 2.42, 0.05], ["B", -0.02, 2.42, 2.45], ["B", -2.42, 0.01, 2.45], ["B", 2.42, -0.01, 2.45], ["B", 0.01, -2.42, 2.45]]}}}, "notes": {"on all the methods": ["Charges from +1 to −1 were calculated, in a supercell of 54 atoms whose images lie 10.1 Å apart. There, at one mean-value k-point, away from Γ, VASP relaxed 18 defect structures with PBEsol, and then, with r²SCAN, the best at each charge that the defect held. A relaxation stops, often at its first step in the second functional, once it is predicted to gain under 4 meV more in the first or 8 meV in the second (16 after its first step), and that gain is counted. One that runs out of steps may have up to 50 meV left. The size correction (after Kumagai and Oba) uses a static permittivity of 9.4. Of the structures in PBEsol, 8 began from random distortions, at charges of +1 and 0. Where PBEsol left other forms near the best there, the lowest few were relaxed in r²SCAN too. That stage found no clearly lower state that is counted.", "Every value leaves out spin–orbit coupling, which in r²SCAN narrows the host's gap by 0.07 eV (5%).", "The host was relaxed with its symmetry kept. On a coarser k-mesh that both codes took, VASP's gap with the supercell's PAW files differs from our DFT code's in HSE06 by +0.004 eV (+0.2%), and in DD-RSH-CAM by +0.047 eV (+2.6%). The conduction-band bottom is set by our DFT code's gap, so depths below it from VASP's cells would change by as much against VASP's own.", "DD-RSH-CAM's share of exact exchange comes from the electronic permittivity in r²SCAN, and wasn't made self-consistent. Fitted to the screening in the random-phase approximation on r²SCAN's bands, its inverse range is 1.37 Å⁻¹.", "The search can still miss a lower structure. In 91 settled defects of a random sample, twelve further random starting structures at each charge that they held lowered the least energy at some Fermi level by over 0.1 eV in 11, in r²SCAN's first supercell. The median of those falls was 0.4 eV (17% of the gap), and the largest 1.9 eV. Counting unstable charges too, 27 of 424 states fell by over 0.1 eV. This record's values include no such further random structures.", "To scale any error here, 0.1 eV is 5.5% of this crystal's gap in HSE06. The tests and other runs of ours that the methods' notes cite mostly used earlier builds of the programs."], "on r²SCAN": ["Aligned by the mean electrostatic potential, HSE06's valence-band top lies 0.30 eV below r²SCAN's, and its conduction-band bottom 0.15 eV above r²SCAN's, whose gap is 1.37 eV with the supercell's settings. Unless it is said below, a deep level stays put while those edges move, so its depth changes by that edge's shift.", "With r²SCAN, VASP also relaxed the states that are stable or nearly so in a larger supercell, of 128 atoms whose images lie 13.5 Å apart, and corrected them likewise. That changed their energies by −0.10 eV at +1 and −0.16 eV at 0. In that cell they and the perfect crystal were last relaxed with four k-points in place of one, which by itself changed their energies by up to 0.01 eV, except that a state with a trapped or a widely spread carrier kept one, and takes that change from a state without it. The results include those changes, while the structures are the first cell's. Any other charge takes the change of the nearest one that was repeated. Counting from the valence-band top, the first cell alone gave (+1/0) shallow, about 0.046 eV from the conduction-band bottom by a hydrogen-like model. A still larger cell might move the formation energy by up to as much again, either way.", "The level (+1/0) is shallow: no deeper state of its electron was found by a search that began in PBEsol, and a hydrogen-like model with a calculated band mass of 0.29 free-electron masses binds it by roughly 0.046 eV.", "At a charge of +1, it has 4 As at 2.30 Å, where B had 4 As at 2.07 Å.", "These energies put the crystal 23 meV per atom above its competing phases of other formulas, which is within the functional's error, so it is taken as level with them, which narrows the chemical potentials' range or fixes them.", "At a charge of −1 the extra electrons spread widely from each of the search's usual starting structures that settled in PBEsol, whose conduction band lies too low. So four distorted starting structures were relaxed again at a k-point where that band lies 0.25 eV higher. None gave a settled structure with those electrons localised in the gap. A DX centre isn't ruled out.", "With the Fermi level at the valence-band top, the formation energy is 5.39 eV at a charge of −1. By these runs that charge is never stable, and in a larger cell the defect may not keep it.", "The chemical potentials rest on energies at 0 K in r²SCAN, by our DFT code, of the elements, the host and any competing phases, each relaxed within its symmetry and searched for lower magnetic states in small cells. Those phases were picked from lists of known and predicted crystals by earlier calculations and learned potentials' estimates, so one may have been missed. Unmeasured cells that seem to be only the host with a little of the guest weren't counted.", "Only the nearest neighbours are listed, so longer bonds may be left out."], "on HSE06": ["Our DFT code then relaxed the perfect cell and three of the defect's structures in HSE06, on the same lattice. The perfect cell's atoms hardly moved. The valence-band top is the perfect cell's highest level, moved by HSE06's step from its k-point to the true top, and the gap of 1.8 eV is HSE06's by our DFT code.", "At each structure's end our DFT code searched for a lower electronic state, with the net spin free. The atoms were held in that search, so it can miss a state that is lower only once they have moved. For the states that count it found none more than 0.03 eV lower.", "With r²SCAN, VASP also relaxed the states that are stable or nearly so in a larger supercell, of 128 atoms whose images lie 13.5 Å apart, and corrected them likewise. That changed their energies by −0.10 eV at +1 and −0.16 eV at 0. In that cell they and the perfect crystal were last relaxed with four k-points in place of one, which by itself changed their energies by up to 0.01 eV, except that a state with a trapped or a widely spread carrier kept one, and takes that change from a state without it. HSE06 wasn't run in that cell, and its energies at those charges are given the same changes. Any other charge takes the change of the nearest one that was repeated.", "As the Fermi level rises through the gap, the defect's charge goes from +1 to 0. (+1/0) is shallow: no deeper state of its electron was found, and a hydrogen-like model with a calculated band mass of 0.29 free-electron masses binds it by roughly 0.046 eV. No negative state was found to be stable in the gap (though the crossing (+1/−1) lies only 0.18 eV inside the conduction band).", "Counting from the valence-band top, the study from r²SCAN's energies, in the same gap, has (+1/0) shallow, about 0.046 eV from the conduction-band bottom by a hydrogen-like model.", "At a charge of +1, it has 4 As at 2.30 Å, where B had 4 As at 2.07 Å.", "The defect's own relaxation in HSE06 gained 0.00 eV at +1, 0.01 eV at 0 and 0.01 eV at −1.", "At a charge of −1 the extra electrons spread widely from each of the search's usual starting structures that settled in PBEsol, whose conduction band lies too low. So four distorted starting structures were relaxed again at a k-point where that band lies 0.25 eV higher. None gave a settled structure with those electrons localised in the gap. A DX centre isn't ruled out.", "A shallow level's depth isn't the hybrid's own, since the model takes the mass and permittivity that the study in r²SCAN used.", "Only the nearest neighbours are listed, so longer bonds may be left out."], "on DD-RSH-CAM": ["Our DFT code then relaxed the perfect cell and three of the defect's structures in DD-RSH-CAM, on the same lattice. The perfect cell's atoms hardly moved. The valence-band top is the perfect cell's highest level, moved by DD-RSH-CAM's step from its k-point to the true top, and the gap of 1.8 eV is DD-RSH-CAM's by our DFT code. DD-RSH-CAM's share of exact exchange falls from 100% at short range to 11% at long range, which is the inverse of the crystal's electronic permittivity, and is half way between at 0.3 Å.", "At each structure's end our DFT code searched for a lower electronic state, with the net spin free. The atoms were held in that search, so it can miss a state that is lower only once they have moved. For the states that count it found none more than 0.03 eV lower.", "With r²SCAN, VASP also relaxed the states that are stable or nearly so in a larger supercell, of 128 atoms whose images lie 13.5 Å apart, and corrected them likewise. That changed their energies by −0.10 eV at +1 and −0.16 eV at 0. In that cell they and the perfect crystal were last relaxed with four k-points in place of one, which by itself changed their energies by up to 0.01 eV, except that a state with a trapped or a widely spread carrier kept one, and takes that change from a state without it. DD-RSH-CAM wasn't run in that cell, and its energies at those charges are given the same changes. Any other charge takes the change of the nearest one that was repeated.", "Its levels in DD-RSH-CAM aren't settled, since at a charge of 0 a carrier has a wide orbital, which in so small a cell gains up to 0.2 eV too much by exchange with itself.", "Counting from the valence-band top, the study from r²SCAN's energies, in HSE06's gap of 1.8 eV, has (+1/0) shallow, about 0.046 eV from the conduction-band bottom by a hydrogen-like model.", "These further numbers aren't settled. By DD-RSH-CAM's own states, at +1, 0 and −1, (+1/0) lies 0.10 eV below the conduction-band bottom. The energy of so spread an electron depends on the cell. At its one k-point, the perfect crystal's lowest empty level lies 0.58 eV above the conduction-band bottom, and the electron gains up to 0.22 eV by exchange with itself."]}, "run_times": ["HSE06 single point, with a search for lower states, in our DFT code (54 atoms): 76 s on 8 vCPUs (AMD EPYC).", "HSE06 relaxation, with a search for lower states, in our DFT code, 4 runs (54 atoms): 43 to 626 s each on 8 vCPUs (AMD EPYC, Intel Xeon).", "HSE06 band edges of the host in our DFT code (2 atoms): 4 s on 16 vCPUs (AMD EPYC).", "DD-RSH-CAM single point, with a search for lower states, in our DFT code (54 atoms): 85 s on 8 vCPUs (AMD EPYC).", "DD-RSH-CAM relaxation, with a search for lower states, in our DFT code, 4 runs (54 atoms): 68 to 406 s each on 8 vCPUs (AMD EPYC, Intel Xeon).", "DD-RSH-CAM band edges of the host in our DFT code (2 atoms): 4 s on 16 vCPUs (AMD EPYC).", "HSE06 single point of a reference in our DFT code, 2 runs (2 to 12 atoms): 16 to 18 s each on 8 vCPUs (AMD EPYC).", "r²SCAN single point, with a search for lower states, in our DFT code, 2 runs (54 atoms): 49 to 51 s each on 8 vCPUs (Intel Xeon).", "r²SCAN single point of a reference in our DFT code, 2 runs (2 to 12 atoms): 3 to 4 s each on 8 vCPUs (AMD EPYC)."]}